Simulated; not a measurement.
{"formula": "TiPt", "space_group": "Pmma", "property": "relaxed structure and ground state", "method": {"name": "r²SCAN", "program": "VASP 6.6.1", "in_general": "The crystal is relaxed with density functional theory in VASP, a plane-wave PAW code, using r²SCAN, a meta-GGA functional, with spin. DFT starts from a learned potential's guess (PET-MAD or PET-OMat) where that lies near the starting structure, and from the starting structure too where the guess goes far. A few collinear magnetic orders are tried wherever a moment survives, and the relaxation keeps the starting symmetry unless such an order lowers it. All this is at 0 K, for perfectly ordered crystals, without zero-point energy, spin–orbit coupling, a Hubbard U or long-range dispersion forces. VASP gives the energies, forces and stresses, and our own optimiser moves the atoms and the cell, with the stress corrected for the finite cutoff."}, "values": {"volume_Å3_per_atom": 15.46, "density_g_per_cm3": 13.04, "formation_energy_eV_per_atom": -1.004, "cohesive_energy_eV_per_atom": 6.17, "band_gap_eV": 0.0, "magnetic_order": "antiferromagnetic", "net_spin_moment_μB_per_formula_unit": 0.0, "largest_atomic_spin_moment_μB": 0.34}, "structure": {"cell": {"a": 4.592, "b": 2.775, "c": 4.854}, "sites": [["Ti", "2e", 0.25, 0, 0.1992], ["Pt", "2f", 0.25, 0.5, 0.6871]], "relaxed_in": "r²SCAN", "starting_structure": "a calculated one from the Materials Project", "before_relaxation": {"space_group": "Pmma", "cell": {"a": 4.6, "b": 2.768, "c": 4.85}, "sites": [["Ti", "2e", 0.25, 0, 0.1988], ["Pt", "2f", 0.25, 0.5, 0.6878]]}}, "notes_on_the_results": {"notes": ["Relaxed TiPt: space group Pmma, 4 atoms in the primitive cell, 15.46 Å³ per atom, 13.04 g/cm³", "Neighbours: Ti has 8 Pt (6 at 2.74 and 2 at 2.85 Å) and 4 Ti (2 at 2.77 and 2 at 3.00 Å) [anticuboctahedron]. Pt has 8 Ti (6 at 2.74 and 2 at 2.85 Å) and 4 Pt (2 at 2.77 and 2 at 2.93 Å) [anticuboctahedron].", "Formation energy: −1.004 eV per atom, from ω-Ti (space group P6/mmm, lower in r²SCAN than its usual form) and fcc Pt (space group Fm-3m).", "Cohesive energy: 6.17 eV per atom, from free atoms. The elements' own are Ti 4.67, Pt 5.65. These all leave out spin–orbit coupling, which usually lowers a free atom's energy more than a bound one's, and so would probably lower the crystal's cohesive energy by up to about 0.29 eV per atom.", "Magnetism: undecided, since the lowest states are too close to rank with confidence. One has a net moment of 0.3 μB per formula unit, and the results here are for another, which is antiferromagnetic, with no net moment. Spins are parallel out to 3.00 Å, and opposed in all of the Ti–Ti pairs at 3.71 Å and in none at 4.09 Å. The spins form (001) layers 1.9 to 2.9 Å apart, two up and two down. The moments within atomic spheres, whose radii are about 0.4 of each atom's shortest bond and so grow with it, are Ti ±0.34 μB. DFT often gives a metal weak moments that the real one lacks, so these may not be real.", "This is the lowest state found from 13 collinear starts. On the structure relaxed from parallel spins, rougher runs with fewer k-points give the states these energies in meV per Ti, by the share of Ti–Ti pairs that are opposed: this order (none at 3.01 Å, all at 3.72 Å and all at 4.85 Å), −2.1; parallel (0.2 μB on Ti), 0; all at 3.01 Å, none at 3.72 Å and all at 4.85 Å, 0.0; half at 3.01 Å, half at 3.72 Å and all at 4.85 Å, +0.6. With each relaxed and with the full k-points, this state lies 4.1 meV per Ti below parallel spins. The list leaves out further states, from +0.7 up.", "Band gap (r²SCAN): none, so it is a metal. The density of states at the Fermi level, averaged over about 0.1 eV, is 0.75 per eV per atom."]}, "run_times": {"this_calculation": ["VASP, r²SCAN single point, 15 runs (light settings): from 66 s (4 atoms, 72 k-points, spin-polarised) to 7.6 min (8 atoms, 192 k-points, spin-polarised) on 4 vCPUs, summing to 58 min.", "VASP, r²SCAN single point, 6 runs (8 atoms, spin-polarised): from 2.5 min (6×6×6 k-mesh, light settings) to 23 min (896 k-points) on 16 vCPUs, summing to 52 min.", "The learned potential PET-OMat, finite-difference Hessian to precondition DFT's relaxation, 8 runs: from 7 s (4 atoms) to 13 s (8 atoms) on 4 vCPUs, summing to 75 s.", "VASP, r²SCAN relaxation, 6 runs (spin-polarised): from 2.2 min (4 atoms, 320 k-points, 3 steps) to 29 min (8 atoms, 160 k-points, 6 steps) on 16 vCPUs, summing to 84 min.", "VASP, r²SCAN relaxation, 2 runs (8 atoms, 896 k-points, spin-polarised): 18 min (2 steps) and 25 min (3 steps) on 32 vCPUs.", "VASP, r²SCAN single point with band energies (8 atoms, 896 k-points, bands at 179 k-points, spin-polarised): 26 min on 16 vCPUs (AMD EPYC).", "Together these used 70 vCPU-hours."]}}